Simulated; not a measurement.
{"material": "amorphous Al₇₂B₂₈ oxide", "family": "silicate glasses and oxynitrides", "design": {"base": "Al", "second": "B", "second_percent": 28, "third": null, "third_percent": 0, "fourth": null, "fourth_percent": 0, "nitrogen": 0}, "nominal_atomic_percent": {"Al": 28.8, "B": 11.2, "O": 60.0}, "method": "The learned potential PET-MAD-S 1.6 cooled 6 melts of about 100 atoms (starting temperature 3200 to 3900 K) at 89 to 110 K/ps, with its pressure corrected to DFT's, to 45% of their starting temperature, and then to 300 K in a few ps. r²SCAN+rVV10 then relaxed each glass's atoms and volume at 0 K. Springs kept the hot anions from pairing. So fast a quench leaves more disorder than a real glass has, and the composition may really crystallise or unmix. VASP then calculated the cells in r²SCAN+rVV10 at one k-point, without spin. A cell counts as relaxed if no force is over 0.15 eV/Å. A learned potential proposes how the ions follow a strain or a field, and directions in which it slides are pinned. That can leave one cell's modulus a fifth too high. The moduli are Voigt's averages, an upper bound. Neighbours are counted within 1.32 times the cation's usual distance to its three nearest anions, and their means are over the cations. The mean bond length averages each kind of bond's median. The formation energy is from the elements' crystals and molecules, whose runs had their own cutoff and k-meshes, with no correction. The electrons' responses are plain r²SCAN's. The spectrum is of independent electrons on a finer mesh, with the empty bands raised by HSE06's shift. Tauc's line is fitted where α is 30,000 to 200,000 per cm, and no gap is given where it ends well below the cells' lowest transitions. The index is at 633 nm, from ε∞ in a finite field, with that spectrum's dispersion.", "check_against_measurements": {"summary": "Against measurements on dense films and bulk glasses of oxides and oxynitrides, this method's mean error, and its root-mean-square error in a change, were: density 1% low and 5% (45 cases); Young's modulus 18% low and 21% (29 cases); index 1% high and 3% (34 cases); dielectric constant κ 3% low and 37% (76 cases); Tauc gap 13% low and 23% (31 cases, and 1 with no value). Over amorphous materials of all sorts, they were 1% high and 2% for 50 bond lengths, and 1% high and 13% for 53 coordination numbers. No formation energy or thermal conductivity was compared.", "properties": {"density": {"bar": "met", "least_change_taken_as_resolved": "12%"}, "Young's modulus": {"bar": "missed, with an error in a change of 21% (23% among films), against a bar of 11% and 64% for predicting no change", "least_change_taken_as_resolved": "26%"}, "refractive index": {"bar": "missed, with an error in a change of 4.1% among films, against a bar of 3.5% and 19% for predicting no change", "least_change_taken_as_resolved": "7%"}, "dielectric constant κ": {"bar": "missed, with an error in a change of 37% (45% among films), against a bar of 15% and 90% for predicting no change", "least_change_taken_as_resolved": "45%"}, "Tauc gap": {"bar": "missed, with an error in a change of 23%, against a bar of 9% and 39% for predicting no change", "least_change_taken_as_resolved": "26%"}, "mean bond length": {"bar": "missed, with an error in a change of 2.7% among films, against a bar of 2% and 22% for predicting no change", "least_change_taken_as_resolved": "4%"}, "mean coordination number": {"bar": "missed, with an error in a change of 13% (15% among films), against a bar of 10% and 69% for predicting no change", "least_change_taken_as_resolved": "17%"}}}, "density_g_per_cm3": {"mean": 2.866, "standard_error": 0.042, "cells": 6}, "youngs_modulus_gpa": {"mean": 133.627, "standard_error": 9.024, "cells": 6}, "refractive_index": {"mean": 1.621, "standard_error": 0.009, "cells": 4}, "static_dielectric_constant": {"mean": 6.832, "standard_error": 0.082, "cells": 4}, "tauc_gap_ev": {"mean": 6.158, "standard_error": 0.038, "cells": 4}, "mean_coordination": {"mean": 4.242, "standard_error": 0.026, "cells": 6}, "mean_bond_length_angstrom": {"mean": 1.724, "standard_error": 0.004, "cells": 6}, "formation_energy_ev_per_atom": {"mean": -3.021, "standard_error": 0.005, "cells": 6}, "reuss_lower_bound_on_youngs_modulus_gpa": 123.003, "neighbours": {"Al": {"O": {"number": 4.659, "median_distance_angstrom": 1.812}}, "B": {"O": {"number": 3.164, "median_distance_angstrom": 1.39}}, "O": {"Al": {"number": 2.239, "median_distance_angstrom": 1.812}, "B": {"number": 0.589, "median_distance_angstrom": 1.39}}}, "spectrum": {"note": "Near and below the gap it includes the defect states that so fast a quench leaves.", "photon_energy_ev": [5.2, 5.7, 6.2, 6.7, 7.2, 7.7, 8.2, 8.7, 9.2], "epsilon_2": [0.0, 0.008, 0.023, 0.081, 0.195, 0.33, 0.563, 0.815, 1.148]}, "notes_on_the_results": {"remarks": ["HSE06's highest filled and lowest empty levels at Γ, which may be a defect's, lie 5.02, 5.83, 5.45, 5.70 eV apart in the cells. It puts the six levels on each side of the gap 1.14 eV further apart, on average, than r²SCAN does.", "Tauc's line is fitted to the cells' mean r²SCAN spectrum of independent electrons, raised by that much, where α is 30,000 to 200,000 cm⁻¹. α first reaches 10,000 cm⁻¹ at 6.50 eV and 100,000 cm⁻¹ at 8.05 eV.", "The cells' own indices are 1.601, 1.643, 1.625, 1.616, and those cells' mean density is 2.829 g/cm³."]}, "run_times": ["melt and quench on the learned potential PET-MAD-S 1.6 (with VASP's single points, to correct its pressure), 6 runs (100 atoms): 3,106 to 6,764 s each on 4 vCPUs (AMD EPYC, Intel Xeon).", "r²SCAN+rVV10 relaxation in VASP, 6 runs (100 atoms): 218 to 382 s each on 16 vCPUs (AMD EPYC, Intel Xeon).", "r²SCAN response to a field in VASP, 4 runs (100 atoms): 616 to 1,079 s each on 16 vCPUs (AMD EPYC, Intel Xeon).", "r²SCAN+rVV10 force constants in VASP, 4 runs (100 atoms): 369 to 625 s each on 16 vCPUs (AMD EPYC).", "r²SCAN+rVV10 elastic constants in VASP, 6 runs (100 atoms): 574 to 1,005 s each on 16 vCPUs (AMD EPYC, Intel Xeon).", "HSE06 levels in VASP, 4 runs (100 atoms): 90 to 118 s each on 16 vCPUs (AMD EPYC, Intel Xeon).", "r²SCAN optical spectrum in VASP, 4 runs (100 atoms): 286 to 770 s each on 16 vCPUs (AMD EPYC, Intel Xeon)."]}